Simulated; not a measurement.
{"formula": "FeOF", "space_group": "P2_1", "property": "Bader charges", "method": {"name": "r²SCAN+U (U = 2.5 eV on Fe), with Bader's analysis of the density", "program": "our DFT code", "known_error": "In our tests on over 100 crystals, our DFT code's and VASP's mean charges of an element differed by 0.01 e in the median, and by about 0.3 e at most, in perchlorates, where our DFT code's match a calculation with all the electrons."}, "notes": ["A Bader charge is not an oxidation state: in a salt it's usually smaller, and in an alloy it also counts how the atoms share the space.", "Our own script averages the atoms' charges, and gives any maximum of the density on a bond between two like atoms of a non-metal or metalloid to those atoms.", "The remaining notes are on the crystal's structure and ground state.", "In our tests on oxides, the gap in r²SCAN with a U missed measured ones by 0.5 eV on average, and was about as often too wide as too narrow.", "r²SCAN+U can choose the wrong magnetic order, or give one to a crystal that really has none."], "caution": "The crystal's structure or ground state is in some doubt; see the notes after the results.", "structure": {"cell": {"a": 4.685, "b": 4.719, "c": 9.019, "beta": 90.09}, "sites": [["Fe", "2a", 0.1995, 0, 0.0842], ["Fe", "2a", 0.2167, 0.0172, 0.7492], ["Fe", "2a", 0.2908, 0.9443, 0.4166], ["O", "2a", 0.055, 0.8064, 0.914], ["O", "2a", 0.0626, 0.7991, 0.2533], ["O", "2a", 0.4363, 0.1589, 0.5831], ["F", "2a", 0.042, 0.7768, 0.5828], ["F", "2a", 0.4466, 0.1992, 0.9184], ["F", "2a", 0.4606, 0.1816, 0.2485]], "relaxed_in": "r²SCAN+U (U = 2.5 eV on Fe)", "starting_structure": "a calculated one from the Materials Project"}, "values": {"mean_charges_e": {"Fe": 1.99, "O": -1.2, "F": -0.79}, "mean_basin_volumes_Å3": {"Fe": 7.7, "O": 13.1, "F": 12.4}}, "ground_state": {"method": "r²SCAN+U", "program": "our DFT code", "energy_above_hull_meV_per_atom": 19, "magnetic_order": "antiferromagnetic"}, "notes_on_the_results": {"notes": ["The remaining notes are on the crystal's structure and ground state.", "Another structure of this formula, one from the Materials Project in space group P4_2/m, lies 17 meV per atom below the crystal."]}, "run_times": {"this_property": ["Our DFT code, r²SCAN+U single point with Bader charges (18 atoms, 196 k-points, spin-polarised): 97 s on 16 vCPUs (Intel Xeon)."]}}